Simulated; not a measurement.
{"series": "W(N(CH3)2)2* → W(CH3NCH2)(N(CH3)2)* + H*, on the clean faces of conductors", "what_changes": "the face", "about": "These values are gathered from the members' own records, and the series may have further members that aren't given here. A pair of members is compared in the methods that have both. The methods disagree on it if two put it in opposite orders, each by more than any stated margin, and it's otherwise too close to tell if one is within that margin. Signs are counted likewise. A percentage is null where the mean size is within the margin. Agreement between methods doesn't show that they're right.", "quantities": [{"quantity": "the reaction's energy, in eV", "methods_and_checks": ["Plane-wave PAW DFT. rev-vdW-DF2 made the structures and vibrations, from starts that learned potentials proposed, and r²SCAN+rVV10, optB88-vdW and RPBE are single points on those structures. optB88-vdW is close kin to rev-vdW-DF2, so their agreement shows little, and RPBE has no dispersion, so it binds large fragments too weakly. A star marks what is adsorbed. Each fragment is alone in its cell on a clean face, where a film that grows is crowded and rough. Energies are electronic, with no zero-point energy unless they say so. Against 9 binding energies of H, O and small molecules on Ru, Rh and Ir, derived from measurements, the mean absolute error was 0.33 eV (29% of the mean size) in rev-vdW-DF2, 0.49 (43%) in r²SCAN+rVV10, 0.33 (29%) in optB88-vdW and 0.29 (25%) in RPBE. In rev-vdW-DF2, all of them were too strong. RPBE's error is mostly that of NH₃ and two alkanes, which it binds too weakly or not at all. In rev-vdW-DF2, 7 differences between them of over 0.2 eV (0.61 on average) were 25% off, and 100% had the right sign. So rev-vdW-DF2 missed our pass mark (0.2 eV and 25%, with differences under 50% off and 85% right in sign). Trends between faces are barely tested. No measured case had a halogen, a precursor or a large ligand, or was on Mo or a compound. In all 26 whole reactions that were checked against tabulated enthalpies (of metal halides, carbonyls and RuO₄), all four methods put the way from the gaseous precursor to the film too far uphill, by a mean 1.6 to 1.9 eV a molecule (47% to 57% of the mean size). Their spread doesn't show this error, and how it's shared among the steps is unknown."], "members": [{"member": "W(110)", "rev-vdW-DF2": -0.71, "r²SCAN+rVV10": -0.92, "optB88-vdW": -0.56, "RPBE": -0.54}, {"member": "tetragonal WSi₂(112)", "rev-vdW-DF2": -0.29, "r²SCAN+rVV10": -0.35, "optB88-vdW": -0.3, "RPBE": -0.38}], "agreement": {"margin": 0.05, "all methods but RPBE": {"on_each_member's_sign": {"agree": 2, "disagree": 0}, "on_each_pair's_order": {"agree": 1, "disagree": 0}}, "all methods": {"on_each_member's_sign": {"agree": 2, "disagree": 0}, "on_each_pair's_order": {"agree": 1, "disagree": 0}}, "r²SCAN+rVV10 against rev-vdW-DF2": {"on_each_member's_sign": {"agree": 2, "disagree": 0}, "on_each_pair's_order": {"agree": 1, "disagree": 0}, "mean_difference": -0.135, "mean_absolute_difference_as_percent_of_the_mean_size": 27.0, "mean_absolute_difference_in_changes_between_members_as_percent_of_their_mean_size": 35.7}, "optB88-vdW against rev-vdW-DF2": {"on_each_member's_sign": {"agree": 2, "disagree": 0}, "on_each_pair's_order": {"agree": 1, "disagree": 0}, "mean_difference": 0.07, "mean_absolute_difference_as_percent_of_the_mean_size": 16.0, "mean_absolute_difference_in_changes_between_members_as_percent_of_their_mean_size": 38.1}, "RPBE against rev-vdW-DF2": {"on_each_member's_sign": {"agree": 2, "disagree": 0}, "on_each_pair's_order": {"agree": 1, "disagree": 0}, "mean_difference": 0.04, "mean_absolute_difference_as_percent_of_the_mean_size": 26.0, "mean_absolute_difference_in_changes_between_members_as_percent_of_their_mean_size": 61.9}}}, {"quantity": "the barrier, as the rise from the reactants to the highest of them, the top and the products, in eV", "methods_and_checks": ["Plane-wave PAW DFT. rev-vdW-DF2 made the structures and vibrations, from starts that learned potentials proposed, and r²SCAN+rVV10, optB88-vdW and RPBE are single points on those structures. optB88-vdW is close kin to rev-vdW-DF2, so their agreement shows little, and RPBE has no dispersion, so it binds large fragments too weakly. A star marks what is adsorbed. Each fragment is alone in its cell on a clean face, where a film that grows is crowded and rough. Energies are electronic, with no zero-point energy unless they say so. Against 15 barriers of small molecules on Ru, Rh, Ir and NiAl, derived from measurements (three are those of functionals that match molecular beams, one of them RPBE), the mean absolute error was 0.41 eV (46% of the mean size) in rev-vdW-DF2, 0.50 (55%) in r²SCAN+rVV10, 0.35 (39%) in optB88-vdW and 0.16 (18%) in RPBE. On average rev-vdW-DF2 put the 7 from the gas 0.56 eV (77%) too low, the 5 splittings on the surface 0.29 eV (31%) too low and the 3 recombinations 0.28 eV (22%) too high. In rev-vdW-DF2, 29 differences between them of over 0.2 eV (0.87 on average) were 58% off, and 86% had the right sign. So rev-vdW-DF2 missed our pass mark (0.2 eV and 25%, with differences under 50% off and 85% right in sign). RPBE met it. Trends between faces are barely tested. No measured case had a halogen, a precursor or a large ligand, or was on Mo or a silicide. In all 26 whole reactions that were checked against tabulated enthalpies (of metal halides, carbonyls and RuO₄), all four methods put the way from the gaseous precursor to the film too far uphill, by a mean 1.6 to 1.9 eV a molecule (47% to 57% of the mean size). Their spread doesn't show this error, and how it's shared among the steps is unknown."], "members": [{"member": "W(110)", "rev-vdW-DF2": 0.94, "r²SCAN+rVV10": 0.96, "optB88-vdW": 1.03, "RPBE": 1.08}, {"member": "tetragonal WSi₂(112)", "rev-vdW-DF2": 0.86, "r²SCAN+rVV10": 0.97, "optB88-vdW": 0.87, "RPBE": 0.78}], "agreement": {"margin": 0.05, "all methods but RPBE": {"on_each_member's_sign": {"agree": 2, "disagree": 0}, "on_each_pair's_order": {"agree": 0, "disagree": 0, "too_close_to_tell": 1}}, "all methods": {"on_each_member's_sign": {"agree": 2, "disagree": 0}, "on_each_pair's_order": {"agree": 0, "disagree": 0, "too_close_to_tell": 1}}, "r²SCAN+rVV10 against rev-vdW-DF2": {"on_each_member's_sign": {"agree": 2, "disagree": 0}, "on_each_pair's_order": {"agree": 0, "disagree": 0, "too_close_to_tell": 1}, "mean_difference": 0.065, "mean_absolute_difference_as_percent_of_the_mean_size": 7.2, "mean_absolute_difference_in_changes_between_members_as_percent_of_their_mean_size": 112.5}, "optB88-vdW against rev-vdW-DF2": {"on_each_member's_sign": {"agree": 2, "disagree": 0}, "on_each_pair's_order": {"agree": 1, "disagree": 0}, "mean_difference": 0.05, "mean_absolute_difference_as_percent_of_the_mean_size": 5.6, "mean_absolute_difference_in_changes_between_members_as_percent_of_their_mean_size": 100.0}, "RPBE against rev-vdW-DF2": {"on_each_member's_sign": {"agree": 2, "disagree": 0}, "on_each_pair's_order": {"agree": 1, "disagree": 0}, "mean_difference": 0.03, "mean_absolute_difference_as_percent_of_the_mean_size": 12.2, "mean_absolute_difference_in_changes_between_members_as_percent_of_their_mean_size": 275.0}}}]}